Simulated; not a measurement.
{"formula": "Ba9Ca3La4Fe8O30", "space_group": "P1", "property": "Bader charges", "method": {"name": "r²SCAN+U (U = 2.5 eV on Fe), with Bader's analysis of the density", "program": "our DFT code", "known_error": "In our tests on over 100 crystals, our DFT code's and VASP's mean charges of an element differed by 0.01 e in the median, and by about 0.3 e at most, in perchlorates, where our DFT code's match a calculation with all the electrons."}, "notes": ["Sites are numbered by element in the order of the structure's list, and are given only where an element's atoms differ by 0.05 e or more.", "A Bader charge is not an oxidation state: in a salt it's usually smaller, and in an alloy it also counts how the atoms share the space.", "Our own script averages the atoms' charges, and gives any maximum of the density on a bond between two like atoms of a non-metal or metalloid to those atoms.", "The remaining notes are on the crystal's structure and ground state.", "In our tests on oxides, the gap in r²SCAN with a U missed measured ones by 0.5 eV on average, and was about as often too wide as too narrow.", "r²SCAN+U can choose the wrong magnetic order, or give one to a crystal that really has none."], "caution": "The crystal's structure or ground state is in some doubt; see the notes after the results.", "values": {"mean_charges_e": {"Ba": 1.56, "Ca": 1.59, "La": 2.11, "Fe": 1.73, "O": -1.37}, "charges_of_unlike_sites_e": {"Fe1": 1.84, "Fe2": 1.69, "Fe3": 1.7, "Fe4": 1.69, "Fe5": 1.84, "Fe6": 1.68, "Fe7": 1.68, "Fe8": 1.69}, "mean_basin_volumes_Å3": {"Ba": 23.4, "Ca": 12.0, "La": 17.3, "Fe": 9.1, "O": 14.6}}, "structure": {"cell": {"a": 6.98, "b": 11.68, "c": 11.692, "alpha": 119.92, "beta": 90.1, "gamma": 89.92}, "sites": [["Ba", "1a", 0, 0, 0], ["Ba", "1a", 0.001, 0.5261, 0.5285], ["Ba", "1a", 0.3073, 0.845, 0.6868], ["Ba", "1a", 0.4798, 0.8412, 0.1767], ["Ba", "1a", 0.4815, 0.3434, 0.6849], ["Ba", "1a", 0.4835, 0.3402, 0.1737], ["Ba", "1a", 0.7995, 0.5031, 0.0075], ["Ba", "1a", 0.817, 0.1766, 0.3469], ["Ba", "1a", 0.9962, 0.0063, 0.524], ["Ca", "1a", 0.1677, 0.6554, 0.8689], ["Ca", "1a", 0.3134, 0.1764, 0.3479], ["Ca", "1a", 0.6604, 0.1353, 0.8276], ["La", "1a", 0.1553, 0.2203, 0.8696], ["La", "1a", 0.1546, 0.6538, 0.3022], ["La", "1a", 0.6572, 0.6977, 0.8265], ["La", "1a", 0.655, 0.6983, 0.3921], ["Fe", "1a", 0.3451, 0.5109, 0.0103], ["Fe", "1a", 0.4817, 0.5277, 0.5247], ["Fe", "1a", 0.4856, 0.0011, 0.5274], ["Fe", "1a", 0.4865, 0.9999, 0.9927], ["Fe", "1a", 0.8463, 0.8478, 0.6853], ["Fe", "1a", 0.986, 0.3491, 0.172], ["Fe", "1a", 0.9885, 0.353, 0.6994], ["Fe", "1a", 0.9889, 0.8248, 0.1696], ["O", "1a", -0.0017, 0.0073, 0.7634], ["O", "1a", 0.108, 0.2674, 0.2534], ["O", "1a", 0.1071, 0.2693, 0.5347], ["O", "1a", 0.1105, 0.9882, 0.2537], ["O", "1a", 0.1573, 0.4252, 0.1003], ["O", "1a", 0.1586, 0.4301, 0.8467], ["O", "1a", 0.1588, 0.678, 0.0951], ["O", "1a", 0.3408, 0.1099, 0.6758], ["O", "1a", 0.3436, 0.1093, 0.9513], ["O", "1a", 0.3459, 0.5741, 0.6787], ["O", "1a", 0.3483, 0.5731, 0.4134], ["O", "1a", 0.3509, 0.845, 0.4152], ["O", "1a", 0.3504, 0.8451, 0.9477], ["O", "1a", 0.4854, 0.343, 0.9303], ["O", "1a", 0.487, 0.5938, 0.1811], ["O", "1a", 0.4952, 0.593, 0.9317], ["O", "1a", 0.5517, 0.0879, 0.1694], ["O", "1a", 0.5574, 0.0861, 0.4372], ["O", "1a", 0.5501, 0.3522, 0.4355], ["O", "1a", 0.6635, 0.6698, 0.5936], ["O", "1a", 0.665, 0.9302, 0.8497], ["O", "1a", 0.6657, 0.9298, 0.5978], ["O", "1a", 0.8366, 0.4974, 0.7303], ["O", "1a", 0.8352, 0.7969, 0.0277], ["O", "1a", 0.846, 0.2373, 0.0208], ["O", "1a", 0.8485, 0.5024, 0.2876], ["O", "1a", 0.8519, 0.239, 0.7394], ["O", "1a", 0.8538, 0.7873, 0.2868], ["O", "1a", 0.9876, 0.7592, 0.7656], ["O", "1a", 0.9898, 0.7599, 0.5153]], "relaxed_in": "r²SCAN+U (U = 2.5 eV on Fe)", "starting_structure": "a calculated one from the Materials Project"}, "ground_state": {"method": "r²SCAN+U", "program": "our DFT code", "energy_above_hull_meV_per_atom": 0, "magnetic_order": "ferrimagnetic", "kind_of_order_is_decided_in_this_method": false}, "notes_on_the_results": {"notes": ["The remaining notes are on the crystal's structure and ground state.", "The magnetic order is undecided, since the lowest states are too close to rank with confidence.", "The gap depends on the order: in r²SCAN+U and on the same k-points, another state, with opposed spins and no net moment, has a gap that is 0.05 eV wider."]}, "run_times": {"this_property": ["Our DFT code, r²SCAN+U single point with Bader charges (54 atoms, 64 k-points, spin-polarised): 16 min on 16 vCPUs (Intel Xeon)."]}}